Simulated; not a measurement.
{"step": "Mo(CO)6* → Mo(CO)5* + CO*", "covered_by": "NH*, 18 in the cell, or 10.8 a nm²", "face": "Mo(321)", "about": "Part of a network of reactions for the thermal atomic layer deposition of Mo on itself. The slab was cut from the crystal at rev-vdW-DF2's lattice (a = 3.149 Å), and is 8.2 Å thick, with its lowest 45% of atoms held. It has narrow (110) terraces, between close-packed steps. In rev-vdW-DF2's tests of this slab with Cl, CO and an adatom, a finer k-mesh than the energies' moved an energy of adsorption by up to 0.02 eV (0.9%), a wider cell (where the site was the same) by 0.010 eV (0.5%), and more held layers by 0.007 eV (0.4%), where the percentages are of those energies' mean size.", "method": "Plane-wave PAW DFT in our DFT code. rev-vdW-DF2 made the structures and vibrations, from starts that learned potentials proposed, and r²SCAN+rVV10, optB88-vdW and RPBE are single points on those structures. optB88-vdW is close kin to rev-vdW-DF2, so their agreement shows little. RPBE has no dispersion, so it binds large fragments too weakly, to the slab and to each other. A star marks what is adsorbed. Energies are electronic, with no zero-point energy unless they say so. PET-MAD ran with D3 dispersion. The slab is Mo99, with its lowest 45 atoms held, in a cell of 1.67 nm² by 27.5 Å, with a dipole correction. Its k-mesh is 2×2 shifted for structures and 2×2 shifted for energies, which are extrapolated from a Gaussian smearing of 0.2 eV. Each energy had a search for lower electronic states. rev-vdW-DF2's also tested for a magnet, and the other methods have spin only where it found one. In a bond or a structure the slab's atoms are marked (s) and the layer's (l), and z is from the slab's highest atom under the layer alone. Atoms count as bonded within 1.22 times the sum of their covalent radii plus 0.1 Å, and hollows of different stacking aren't told apart. Wavenumbers are with the slab held still, so by the reduced mass the stretch of a bond to one of its atoms is too low, by up to about half where that atom is much the lighter. The layer is held still too, so the stretch of a heavy atom's bond to one of its light atoms can be several times too low. The layer's copies are spectators, and whatever the equation names is added to them. Every structure has that same count, which stay whole on the slab but are arranged anew, and its energy is taken against the layer alone, as its own search arranged it, which needn't be the lowest way. What is added can squeeze the spectators into the rest of a small cell, which can cost more than on a wide face at this coverage. Only a metal atom that is added, bare or in a complex, may bond to spectators, and not if one of its ligands is their like. Any other bond to one counts as another species, and so as another step. Whether such a layer would form, or last at a process's temperature, isn't tested here. Each reactant and product is at its lowest found, in a cell of its own with the whole layer. But Mo(CO)6* was sought by landing the free molecule, so a lower form may lie behind a barrier. A path may pass through such a form, and the values still count from the given one.", "the_layer_alone_in_rev-vdW-DF2": {"copies_by_their_bonds": {"N to 3 Mo": 18}}, "search": "The learned potential PET-MAD began 18 scans and 40 guesses with the bonds half made, tried tops in 64 further arrangements of the spectators, and refined the lowest. A further search put DFT's top on the clean face among the spectators. DFT tried only the lowest few paths, and a lower one may exist. Moves between sites, of the spectators too, are taken to be faster than the step.", "known_errors": ["Against 15 barriers of small molecules on Ru, Rh, Ir and NiAl, derived from measurements (three are those of functionals that match molecular beams, one of them RPBE), the mean absolute error was 0.41 eV (46% of the mean size) in rev-vdW-DF2, 0.50 (55%) in r²SCAN+rVV10, 0.35 (39%) in optB88-vdW and 0.16 (18%) in RPBE. On average rev-vdW-DF2 put the 7 from the gas 0.56 eV (77%) too low, the 5 splittings on the surface 0.29 eV (31%) too low and the 3 recombinations 0.28 eV (22%) too high. In rev-vdW-DF2, 29 differences between them of over 0.2 eV (0.87 on average) were 58% off, and 86% had the right sign. So rev-vdW-DF2 missed our pass mark (0.2 eV and 25%, with differences under 50% off and 85% right in sign). RPBE met it. Trends between faces are barely tested. No measured case had a halogen, a precursor or a large ligand, or was on Mo or a silicide.", "In all 26 whole reactions that were checked against tabulated enthalpies (of metal halides, carbonyls and RuO₄), all four methods put the way from the gaseous precursor to the film too far uphill, by a mean 1.6 to 1.9 eV a molecule (47% to 57% of the mean size). Their spread doesn't show this error, and how it's shared among the steps is unknown.", "That check is of clean faces. Among spectators only two values were checked, water's binding among O on Ru and CO's barrier to burning among O on Rh (with 0.44 of a layer, against the measured 0.5), and the mean absolute error was 0.18 eV (20% of the mean size) in rev-vdW-DF2, 0.33 (37%) in r²SCAN+rVV10, 0.18 (21%) in optB88-vdW and 0.27 (30%) in RPBE. These are too few for a pass.", "A lower arrangement may exist. A fragment that is no step's reactant has seldom had such a start.", "Of 161 random states and tops on covered faces, a search twice as long from another seed found one lower by over 0.1 eV for 29 (18%), by 1.12 eV at most, and only a higher one for 25. It found one for 1 of the 2 that had none.", "In 14 random cases with no spin in the narrower cells, VASP's r²SCAN+rVV10 gave the saddles' heights over their two ends within 0.008 eV of this program's on average (1.0% of their mean size), and 0.04 eV at worst."], "outcome": "On the lowest proposed path DFT couldn't converge this step's saddle, so the barrier is only an estimate, which may be too high or too low. The top is no stationary point: DFT relaxed it with its reacting coordinates held where PET-MAD's path was highest, and with springs on any other bond within the adsorbate that was about to part. ", "in_rev-vdW-DF2": {"apart": {"Mo(CO)6*": "it lies clear of the slab"}, "at_the_top": {"bonds_to_the_slab_Å": {"Mo1–Mo(s)": [3.19, 3.43], "C10–Mo(s)": [2.01], "C12–Mo(s)": [2.3, 2.63], "O13–Mo(s)": [2.26]}, "own_bonds_Å": {"Mo1–C2": 2.04, "C2–O3": 1.17, "Mo1–C4": 2.03, "C4–O5": 1.17, "Mo1–C6": 2.02, "C6–O7": 1.16, "Mo1–C8": 1.96, "C8–O9": 1.16, "C10–O11": 1.18, "Mo1–C12": 2.13, "C12–O13": 1.23}, "bader_charge_e": -1.22, "bader_charges_e": {"Mo1": 1.28, "C2": 0.75, "O3": -1.14, "C4": 0.78, "O5": -1.15, "C6": 0.84, "O7": -1.11, "C8": 0.83, "O9": -1.12, "C10": 0.65, "O11": -1.15, "C12": 0.46, "O13": -1.15}, "work_function_eV": {"the_layer_alone": 2.89, "with_it": 4.39}, "wavenumbers_cm-1": "18 34 47 52 67 70 71 80 80 93 102 106 140 176 247 299 355 367 386 390 398 412 419 429 458 469 470 486 498 535 570 574 605 1516 1769 1859 1903 1948 1999", "to_the_nearest_spectators_Å": ["O5–H(l) 2.36", "C10–N(l) 2.50", "C12–N(l) 2.51"], "structure_Å": "Mo1 0.00 0.00 3.21; C2 0.75 -1.89 3.35; O3 1.07 -3.00 3.53; C4 -1.16 1.67 3.27; O5 -1.89 2.57 3.37; C6 -1.20 -0.65 4.70; O7 -1.82 -0.98 5.62; C8 1.13 0.65 4.68; O9 1.82 1.04 5.52; C10 -2.47 -1.34 2.16; O11 -3.23 -1.76 2.97; C12 1.61 0.96 2.19; O13 2.59 1.66 2.37; Mo(s) -1.71 -0.87 0.37; Mo(s) 0.65 0.53 0.14; Mo(s) 3.01 1.86 0.16; H(l) -2.57 3.95 1.57; N(l) -3.76 -0.19 0.36; N(l) 1.03 2.56 0.34"}}, "notes": ["Mo(CO)6* is bound differently on the clean face (Mo to 5 Mo; C to 3 Mo (×2); O to 2 Mo (×3); C to 4 Mo; C to 2 Mo), so the two faces' values are of unlike states.", "The two faces' tops are bound in unlike ways, so their difference includes a change of path.", "Where a top lies below the reactants or the products, the barrier is only the rise to the higher of those.", "In RPBE the reactant lies above the free molecule at this structure, so barriers and rates from that state mean little there."], "doubts": ["The barrier to getting through the layer from the gas has no estimate here, and may be what limits this step.", "Some of these results are doubtful; see the notes after them."], "notes_on_the_results": {"doubts": ["In rev-vdW-DF2 2 of 4 starts of Mo(CO)6* on the clean face didn't stay as they were. The lowest of those became Mo(CO)4* + 2 CO*, 1.09 eV below the given state, which may be short-lived."]}, "run_times": ["a search for a fragment's layers with the learned potential PET-MAD (171 atoms): 4,834 s on 16 vCPUs (Intel Xeon).", "anneals by molecular dynamics, and relaxations with a learned potential, and not DFT (135 atoms): 93 s on one shared H100.", "relaxations with a learned potential, and not DFT (135 atoms): 2 s on one shared H100.", "rev-vdW-DF2 relaxation of a slab in our DFT code, 4 runs (135 atoms): 174 to 371 s each on 16 vCPUs (AMD EPYC, Intel Xeon).", "rev-vdW-DF2 single point on a slab in our DFT code, with a search for lower electronic states, 4 runs (135 to 148 atoms): 76 to 890 s each on 16 vCPUs (AMD EPYC, Intel Xeon).", "a search for a fragment's poses with the learned potential PET-MAD (112 atoms): 2,072 s on 16 vCPUs (Intel Xeon).", "a search for a step's saddles with the learned potential PET-MAD, 3 runs (112 to 148 atoms): 1,400 to 4,465 s each on 16 vCPUs (AMD EPYC, Intel Xeon).", "a search for a fragment's poses among spectators with the learned potential PET-MAD (148 atoms): 1,036 s on 16 vCPUs (Intel Xeon).", "rev-vdW-DF2 search for a saddle and its ends in our DFT code, with the learned potential PET-MAD choosing the steps (148 atoms): 17,980 s on 16 vCPUs (Intel Xeon).", "r²SCAN+rVV10 single point on a slab in our DFT code, with a search for lower electronic states, 2 runs (135 to 148 atoms): 555 to 942 s each on 16 vCPUs (Intel Xeon).", "optB88-vdW single point on a slab in our DFT code, with a search for lower electronic states, 2 runs (135 to 148 atoms): 97 to 135 s each on 16 vCPUs (Intel Xeon).", "RPBE single point on a slab in our DFT code, with a search for lower electronic states, 2 runs (135 to 148 atoms): 65 to 127 s each on 16 vCPUs (AMD EPYC, Intel Xeon).", "rev-vdW-DF2 force constants of an adsorbate by finite differences in our DFT code, 3 runs (148 atoms): 1,025 to 2,859 s each on 16 vCPUs (AMD EPYC, Intel Xeon)."]}